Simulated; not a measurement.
{"formula": "YRu2", "space_group": "P6_3/mmc", "property": "plasma frequency and Fermi velocity", "method": {"name": "r²SCAN", "program": "The DFT code and BoltzTraP2 26.3.1", "known_error": "In our tests on 28 metals, its plasma frequencies missed the measured ones by 13% in the median and were mostly too high, most of all in the magnets Fe and FeSn, at 1.7 and 2.6 times the measured."}, "notes": ["BoltzTraP2 interpolated the bands from 216 irreducible k-points. The sums over the Fermi surface are at 300 K, without spin–orbit coupling. The plasma frequency is Drude's, unscreened. All electrons are taken to have one mean free path λ, which isn't calculated. Correlations that make electrons heavier are left out.", "These are the figures of the magnetic order that is given, and can change much with that order."], "caution": "The crystal's structure or ground state is in some doubt; see the notes after the results.", "values": {"plasma_frequency_eV": 3.88, "rms_fermi_velocity_1e5_m_per_s": 3.15, "resistivity_times_mean_free_path_1e-16_ohm_m2": 11.3, "lowest_plasma_frequency_eV": 3.64, "highest_plasma_frequency_eV": 4.34, "resistivity_times_mean_free_path_along_best_axis_1e-16_ohm_m2": 8.11, "resistivity_times_mean_free_path_along_worst_axis_1e-16_ohm_m2": 14.0, "spin_polarisation_of_current_percent": 1}, "structure": {"cell": {"a": 5.223, "c": 8.95}, "sites": [["Y", "4f", "1/3", "2/3", 0.0677], ["Ru", "2a", 0, 0, 0], ["Ru", "6h", 0.8296, 0.6592, 0.25]], "relaxed_in": "r²SCAN", "starting_structure": "a calculated one from the Materials Project"}, "ground_state": {"method": "r²SCAN", "program": "dft", "energy_above_hull_meV_per_atom": 0, "magnetic_order": "ferromagnetic", "kind_of_order_is_decided_in_this_method": false}, "notes_on_the_results": {"notes": ["The plasma frequency is 3.64 eV in the ab plane and 4.34 along c, with a root mean square of 3.88.", "The resistivity times λ is 14.0 × 10⁻¹⁶ Ω m² in the ab plane and 8.11 along c, with a harmonic mean of 11.3.", "The mean plasma frequency is 2.76 eV for the majority spin and 2.73 eV for the minority spin, which add in squares. In these sums the two spins have 0.43 and 0.60 states per eV and atom, with root-mean-square velocities of 3.45 and 2.91 × 10⁵ m/s. With one relaxation time, the current's spin polarisation is 1%, in favour of the majority spin.", "The remaining notes are on the crystal's structure and ground state.", "Learned potentials relaxed some other structures of this formula and put them higher, and DFT didn't calculate them, so one may still be lower.", "The magnetic order is undecided, since the lowest states are too close to rank with confidence. DFT often gives a metal weak moments that the real one lacks, so this one's may not be real."]}, "run_times": {"this_property": ["r²SCAN single point with band energies, 5 runs (12 atoms, 600 k-points, spin-polarised): from 34 s (bands at 105 k-points) to 58 s (bands at 320 k-points) on 16 vCPUs (AMD EPYC), summing to 4.0 min.", "BoltzTraP2, band interpolation and Boltzmann transport, 3 runs (12 atoms, 32 bands): from 6 s (105 irreducible k-points) to 9 s (216 irreducible k-points) on 4 vCPUs (Intel Xeon), summing to 22 s.", "Together these used 65 vCPU-minutes."]}}